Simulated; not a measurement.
{"title": "H₂O breaking the last Si–O back bond of (*O)SiF₃, on amorphous SiO₂ with 4.1 OH per nm² (after 2 HF), at site 1", "sort": "cleavage of the last back bond", "process": "chemical etching, by neutral molecules or atoms in a vacuum, with no ions, light or solvent", "equation": "(*O)SiF₃ + H₂O(g) → *OH + SiF₃(OH)(g)", "notation": "A star marks an atom that is bound to the rest of the solid, a dot a dangling bond, and (g) one molecule or atom in the gas.", "surface": "amorphous SiO₂ with 4.1 OH per nm². On the reacting Si atom, F took the place of OH. The surface had already been through (*O)₃SiF + HF(g) → (*O)₂SiF₂ + *OH. Then came (*O)₂SiF₂ + HF(g) → (*O)SiF₃ + *OH. Each earlier step gave the lowest such product that a search found, whatever its barrier. The values are those of this slab's site 1 alone, and a glass's other sites can differ widely, even with the same formula.", "molecules": ["H₂O, water"], "series": [{"series": "A molecule breaks one of a surface atom's bonds (the proton's relay: none; the surface: amorphous SiO₂ with 4.1 OH per nm²; the site: 1; the bond: to *O (a back bond); the atom's end groups: F₃; the atom's bonds to the solid: 1; the earlier steps: 2 × HF)", "what_changes": "the etchant", "here": "H₂O"}, {"series": "A molecule breaks one of a surface atom's bonds (the etchant: H₂O; the surface: amorphous SiO₂ with 4.1 OH per nm²; the site: 1; the bond: to *O (a back bond); the atom's end groups: F₃; the atom's bonds to the solid: 1; the earlier steps: 2 × HF)", "what_changes": "the proton's relay", "here": "none"}, {"series": "A molecule breaks one of a surface atom's bonds (the etchant: H₂O; the proton's relay: none; the atom's end groups: F₃; the atom's bonds to the solid: 1; the earlier steps: 2 × HF; the kind of bond: one to the solid)", "what_changes": "the surface and its site", "here": "amorphous SiO₂ with 4.1 OH per nm²; site 1; (*O)SiF₃; bond to *O (a back bond)"}, {"series": "A molecule breaks one of a surface atom's bonds (the etchant: H₂O; the proton's relay: none; the surface: amorphous SiO₂ with 4.1 OH per nm²; the site: 1; the atom's end groups at first: F; the kind of bond: one to the solid; the earlier steps' gas: HF)", "what_changes": "the number of earlier steps on that atom", "here": "2, (*O)SiF₃, bond to *O (a back bond)"}], "method": {"slab": "The slab was cut from a glass that the learned potential PET-MAD-S 1.6 quenched from the melt, and that r²SCAN+rVV10 relaxed to zero stress. Its lower part is held, and the cut bonds there are capped with H or OH. That potential chose which silanols to condense, and annealed the top, and r²SCAN+rVV10 then chose among several forms. For this record DFT relaxed all but the 34 held atoms of the slab's 104 (Si₂₉H₁₃O₅₉F₃), in a periodic cell of 12.05 by 12.04 Å at 91° (1.45 nm²) that is 27.5 Å high.", "dft": "Plane-wave PAW DFT, with a cutoff of 570 eV (around which the plane waves fade out), the Γ point alone, Gaussian smearing of 0.01 eV and a dipole correction. Each gas is one molecule in a box, at the same cutoff. Structures were converged on r²SCAN+rVV10's own forces, to 0.03 eV/Å unless a doubt says otherwise, by our optimiser, in which a learned potential only chooses the next point. Each energy is then a single point with a search for lower electronic states, magnetic ones included. The values in HSE06-D3(BJ), rev-vdW-DF2, RPBE and ωB97M-V are such single points on r²SCAN+rVV10's structures, and not those methods' own minima or saddles. RPBE has no dispersion term, so can put a state that dispersion binds, as it does a large adsorbed molecule, far too high.", "search": "Paths were searched with the potential PET-MAD (PET-MAD-S 1.6, learned from r²SCAN without spin), with D3(BJ) added. From 1 choice of reacting atoms it relaxed 178 poses with the bonds half made, tried to climb from 26 of them to saddles, and drove the bonds from 16 other starts, and found 39 paths, repeats included. 7 of the lowest paths were then tried in DFT. The record gives one that runs downhill from the gas if there is one, and otherwise the lowest, preferring those without side reactions. Each saddle has a negative curvature in DFT, and was followed down on both sides. A lower path, or another reaction altogether, may exist. Any barrier between the gas and the path's start wasn't searched for in DFT. Beside those counts, a second search from 36 new starts, with another learned potential, offered DFT two further paths. The lowest product was also sought by a second search, from new starts.", "clusters": "A value “on a cluster” is the slab's in ωB97M-V, plus the named method's less ωB97M-V's on H5F3O2Si2, which is cut from each structure around the reacting atoms, with H on its 3 cut bonds. A gas is its own cluster. Those runs are the DFT code's, all-electron and scalar-relativistic, with the functionals in x2c-TZVPPall with added diffuse functions, and with no counterpoise correction. CCSD(T) is on restricted Hartree–Fock orbitals, with a frozen core and frozen natural orbitals, in x2c-TZVPPall, and MP2 adds the step to x2c-QZVPPall with diffuse functions, without extrapolating. Whatever the cluster leaves out, such as most of a molecule's binding by dispersion, stays the hybrid's. As a test of the cut, the change from r²SCAN+rVV10 to ωB97M-V in the barrier differs by 0.00 eV between cluster and slab, or 0% of that value. The lowest product has a cluster of its own, around its reacting atoms and any other changed bonds, which is cut from the surface before the step too. No test of that cut is given.", "zero_point_terms": "They are harmonic, from the vibrations of 9 atoms at and around the reacting bonds, with all the others held.", "warnings": "The optimiser's points go through the program's interface for dynamics, which can warn of a trajectory's energy whenever the search jumps to an unrelated structure. A real change of electronic state at a given structure shows against its single point, and is then listed as a doubt."}, "known_errors": ["Where 17 saddles from the same search were set against experiments, mostly for small molecules on silicon and metals, r²SCAN+rVV10's energy from the gas was off by 0.38 eV on average (70% of their mean size), and too low in 16. Against seven measured activation energies of eliminations from silanes, halodisilanes and germanes in the gas, r²SCAN+rVV10 with zero-point terms was off by 0.18 eV on average (8%), and missed our mark on the changes between like reactions (0.28 eV off, or about 100% of their mean size). On those molecules ωB97M-V (7%) and CCSD(T) (5%) met our marks. The highest step of one atom's removal didn't predict the measured activation energies of eight whole etches of Si and SiO₂, and missed our mark. Three of those, all by halogens or their atoms, had a stage for which no path to a stable product was found, and the other five were off by 0.8 eV on average (about 80%).", "In a random 44 steps with a whole barrier, a harder search from another seed moved that by a mean 0.04 eV (3%), and lowered no highest saddle by over 0.05 eV, but in two it found only a barrier 0.3 or 0.5 eV (5 or 48%) higher. Of eight with a partial or stray path, it lowered one by 1.05 eV (75% of those barriers' mean). Of 11 with no barrier, it gave a saddle in one. ", "Energies are electronic ones, extrapolated to no smearing, with no zero-point, thermal or entropy terms and no spin–orbit coupling. They hold for this slab and coverage, and the slab's size wasn't varied for this case.", "A surface that earlier steps prepared may not be in its lowest form. "], "doubts": ["This is one patch of 1.5 nm² of one glass, whose sites differ from each other and from other patches'. It has strained small rings, and hollows about 5 Å deep."], "reacting_bonds": {"mechanism_searched": "The reacting Si atom gains OH, and the O atom from which it parts gains H.", "site_and_mechanism": "directly", "bonds_to_form": ["Si74–O105", "O78–H106"], "bonds_to_break": ["O105–H106", "Si74–O78"]}, "outcome": "One saddle was found on the path.", "values": [{"quantity": "barrier", "definition": "The energy of the saddle less that of the path's start.", "eV": {"r²SCAN+rVV10": 1.14, "CCSD(T) on a cluster": 1.27, "HSE06-D3(BJ)": 1.16, "rev-vdW-DF2": 1.05, "RPBE": 1.16, "ωB97M-V": 1.24}, "agreement": "The slab's 4 methods with dispersion span 0.19 eV, or 17% of r²SCAN+rVV10's value.", "zero_point_term_to_add_eV": {"r²SCAN+rVV10": -0.14}}, {"quantity": "saddle's energy from the gas", "definition": "The energy of the saddle less that of the reactants apart. It's negative where the saddle lies below the gas's level.", "eV": {"r²SCAN+rVV10": 0.56, "CCSD(T) on a cluster": 0.88, "HSE06-D3(BJ)": 0.66, "rev-vdW-DF2": 0.57, "RPBE": 1.14, "ωB97M-V": 0.75}, "agreement": "The slab's 4 methods with dispersion agree on the sign, and span 0.19 eV, or 34% of r²SCAN+rVV10's value. RPBE, without dispersion, has the same sign as r²SCAN+rVV10.", "zero_point_term_to_add_eV": {"r²SCAN+rVV10": 0.0}}, {"quantity": "reverse barrier", "definition": "The energy of the saddle less that of the path's end.", "eV": {"r²SCAN+rVV10": 0.97, "CCSD(T) on a cluster": 1.16, "HSE06-D3(BJ)": 1.0, "rev-vdW-DF2": 0.94, "RPBE": 1.15, "ωB97M-V": 1.09}, "agreement": "The slab's 4 methods with dispersion span 0.15 eV, or 15% of r²SCAN+rVV10's value.", "zero_point_term_to_add_eV": {"r²SCAN+rVV10": -0.09}}, {"quantity": "adsorption energy", "definition": "The energy of the path's start less that of the reactants apart. It's negative where the gas binds, before it reacts. Only places near the reacting sites were searched.", "eV": {"CCSD(T) on a cluster": -0.4, "HSE06-D3(BJ)": -0.5, "rev-vdW-DF2": -0.48, "RPBE": -0.02, "ωB97M-V": -0.49}, "zero_point_term_to_add_eV": {"r²SCAN+rVV10": 0.14}}, {"quantity": "reaction energy", "definition": "The energy of the products apart less that of the reactants apart. It's negative where the step releases energy. The surface after was relaxed from this path's end, and may not be in its lowest form.", "eV": {"r²SCAN+rVV10": 0.36, "CCSD(T) on a cluster": 0.41, "HSE06-D3(BJ)": 0.36, "rev-vdW-DF2": 0.28, "RPBE": 0.02, "ωB97M-V": 0.39}, "agreement": "The slab's 4 methods with dispersion agree on the sign, and span 0.11 eV, or 31% of r²SCAN+rVV10's value.", "zero_point_term_to_add_eV": {"r²SCAN+rVV10": 0.05}}, {"quantity": "reaction energy to the lowest product found", "definition": "The same equation's energy, to the lowest product of a separate search over sites and conformers, which a learned potential proposed and DFT relaxed. No path to that product was calculated. This case's series take this value. Its route or site: directly. In it O78 is bonded to H106 and Si71; H106 is bonded to O78.", "eV": {"r²SCAN+rVV10": 0.15, "CCSD(T) on a cluster": 0.2, "HSE06-D3(BJ)": 0.17, "rev-vdW-DF2": 0.08, "RPBE": -0.11, "ωB97M-V": 0.17}, "agreement": "The slab's 4 methods with dispersion agree on the sign, and span 0.09 eV, or 60% of r²SCAN+rVV10's value. RPBE, without dispersion, has the opposite sign to r²SCAN+rVV10."}, {"quantity": "reaction energy before anything leaves", "definition": "The energy of the path's end less that of the reactants apart.", "eV": {"r²SCAN+rVV10": -0.42, "CCSD(T) on a cluster": -0.29, "HSE06-D3(BJ)": -0.33, "rev-vdW-DF2": -0.37, "RPBE": -0.02, "ωB97M-V": -0.34}, "agreement": "The slab's 4 methods with dispersion agree on the sign, and span 0.09 eV, or 21% of r²SCAN+rVV10's value.", "zero_point_term_to_add_eV": {"r²SCAN+rVV10": 0.1}}, {"quantity": "desorption energy of what leaves", "definition": "The energy of the products apart less that of the path's end. It includes the surface's relaxation afterwards, and no barrier to it was searched for. In r²SCAN+rVV10 its surface after the step lies 0.20 eV above the lowest product found, so a better way to the gas may need up to that much less.", "eV": {"r²SCAN+rVV10": 0.77, "CCSD(T) on a cluster": 0.7, "HSE06-D3(BJ)": 0.69, "rev-vdW-DF2": 0.65, "RPBE": 0.03, "ωB97M-V": 0.73}, "agreement": "The slab's 4 methods with dispersion agree on the sign, and span 0.12 eV, or 16% of r²SCAN+rVV10's value.", "zero_point_term_to_add_eV": {"r²SCAN+rVV10": -0.05}}], "rate_constants": {"about": "log₁₀ of rates in s⁻¹ over one saddle at one site, by harmonic transition-state theory. Each takes its method's energies, and r²SCAN+rVV10's quantum vibrations of the atoms that the zero-point terms cover, with those under 50 cm⁻¹ raised to that. The spread is that of the methods with dispersion. It isn't the whole error, since tunnelling, other paths, anharmonic motion and the other atoms' entropy are left out. None is given where a barrier is too low for the theory, or from a molecule that the method binds by under 3kT. They haven't been checked against measurements, and aren't rates of growth or etching.", "tables": [{"of": "From the gas over the saddle. It's for a free site and an ideal gas at 1 Torr, and holds while adsorbed molecules mostly desorb again. None is given where they would mostly fill the site.", "rates": [{"celsius": 25, "log10_per_second": {"r²SCAN+rVV10": -7.7, "CCSD(T) on a cluster": -13.1, "HSE06-D3(BJ)": -9.5, "rev-vdW-DF2": -8.0, "RPBE": -17.6, "ωB97M-V": -11.0}, "spread_in_decades": 5.4}, {"celsius": 250, "log10_per_second": {"r²SCAN+rVV10": -4.0, "CCSD(T) on a cluster": -7.1, "HSE06-D3(BJ)": -5.0, "rev-vdW-DF2": -4.2, "RPBE": -9.6, "ωB97M-V": -5.9}, "spread_in_decades": 3.1}, {"celsius": 600, "log10_per_second": {"r²SCAN+rVV10": -1.9, "CCSD(T) on a cluster": -3.7, "HSE06-D3(BJ)": -2.5, "rev-vdW-DF2": -2.0, "RPBE": -5.3, "ωB97M-V": -3.0}, "spread_in_decades": 1.8}]}, {"of": "From the path's start over the saddle. The molecule can desorb instead, so this doesn't rank gases by how readily they react.", "rates": [{"celsius": 25, "log10_per_second": {"r²SCAN+rVV10": -4.3, "CCSD(T) on a cluster": -6.5, "HSE06-D3(BJ)": -4.6, "rev-vdW-DF2": -2.9, "RPBE": null, "ωB97M-V": -6.0}, "spread_in_decades": 3.6}, {"celsius": 250, "log10_per_second": {"r²SCAN+rVV10": 3.0, "CCSD(T) on a cluster": 1.8, "HSE06-D3(BJ)": 2.8, "rev-vdW-DF2": 3.8, "RPBE": null, "ωB97M-V": 2.1}, "spread_in_decades": 2.0}, {"celsius": 600, "log10_per_second": {"r²SCAN+rVV10": 6.9, "CCSD(T) on a cluster": 6.2, "HSE06-D3(BJ)": 6.8, "rev-vdW-DF2": 7.4, "RPBE": null, "ωB97M-V": 6.4}, "spread_in_decades": 1.2}]}, {"of": "Backwards from the path's end over the saddle. The molecule can desorb instead, so this doesn't rank gases by how readily they react.", "rates": [{"celsius": 25, "log10_per_second": {"r²SCAN+rVV10": -3.0, "CCSD(T) on a cluster": -6.2, "HSE06-D3(BJ)": -3.4, "rev-vdW-DF2": -2.5, "RPBE": null, "ωB97M-V": -5.1}, "spread_in_decades": 3.7}, {"celsius": 250, "log10_per_second": {"r²SCAN+rVV10": 3.3, "CCSD(T) on a cluster": 1.5, "HSE06-D3(BJ)": 3.1, "rev-vdW-DF2": 3.6, "RPBE": null, "ωB97M-V": 2.1}, "spread_in_decades": 2.1}, {"celsius": 600, "log10_per_second": {"r²SCAN+rVV10": 6.7, "CCSD(T) on a cluster": 5.6, "HSE06-D3(BJ)": 6.5, "rev-vdW-DF2": 6.8, "RPBE": null, "ωB97M-V": 6.0}, "spread_in_decades": 1.2}]}]}, "states": {"about": "All of these are r²SCAN+rVV10's, unless a key names another method. An atom's number is its place in the cell, and a bonded neighbour is any atom within about 1.3 times the sum of the covalent radii, which at a saddle can be a mere contact. Energies count from the surface before the step, with any arriving gas far away. An imaginary wavenumber is from DFT's curvature along a direction that the optimiser's model gave, so its size is a lower limit. Stiff vibrations are the harmonic ones above 1300 cm⁻¹, of the atoms around the reacting bonds alone. A slab's gap and edges are those of the whole thin slab at its k-points, surface states and underside included, so they aren't the material's own. Where a molecule has no bound empty level, its LUMO is a state of its box. The dipole is the whole cell's, and is positive where its positive end is on top.", "in_order": [{"state": "the surface before the step", "is": "a minimum", "lengths_Å": {"Si74–O78": 1.6}, "bonded_neighbours_Å": {"Si74": "F100 1.56, F103 1.57, F101 1.57, O78 1.60", "O78": "Si74 1.60, Si71 1.63"}, "bader_charges_e": {"Si74": 3.39, "O78": -1.68}, "gap_eV": {"r²SCAN+rVV10": 6.44, "HSE06-D3(BJ)": 7.54}, "band_edges_from_the_vacuum_eV": {"r²SCAN+rVV10": {"highest_filled": -8.2, "lowest_empty": -1.76}, "HSE06-D3(BJ)": {"highest_filled": -9.14, "lowest_empty": -1.6}}, "dipole_e_Å": -0.34, "angles_deg": {"Si74–O78–Si71": 142}}, {"state": "the arriving gas", "is": "a molecule of H₂O", "lengths_Å": {"O105–H106": 0.96}, "stiff_vibrations_per_cm": [1643, 3811, 3912], "bonded_neighbours_Å": {"O105": "H106 0.96, H107 0.96", "H106": "O105 0.96"}, "bader_charges_e": {"O105": -1.14, "H106": 0.57}, "homo_lumo_gap_eV": {"r²SCAN+rVV10": 7.22, "HSE06-D3(BJ)": 7.97}}, {"state": "the path's start", "is": "a minimum", "lengths_Å": {"Si74–O105": 1.95, "O78–H106": 2.53, "O105–H106": 0.97, "Si74–O78": 1.63}, "stiff_vibrations_per_cm": [1699, 3195, 3780], "bonded_neighbours_Å": {"Si74": "F101 1.58, F100 1.61, F103 1.65, O78 1.63, O105 1.95", "O78": "Si71 1.63, Si74 1.63", "O105": "H106 0.97, H107 1.00, Si74 1.95", "H106": "O105 0.97"}, "bader_charges_e": {"Si74": 3.38, "O78": -1.68, "O105": -1.26, "H106": 0.62, "sum over the atoms from the gas": 0.01}, "gap_eV": {"r²SCAN+rVV10": 6.43, "HSE06-D3(BJ)": 7.59}, "dipole_e_Å": -0.53}, {"state": "the saddle", "is": "a saddle", "energy_eV": 0.56, "lengths_Å": {"Si74–O105": 1.71, "O78–H106": 1.19, "O105–H106": 1.24, "Si74–O78": 1.9}, "angles_deg": {"H106–O105–Si74": 82, "O78–Si74–O105": 74, "O105–H106–O78": 128, "Si74–O78–H106": 75}, "imaginary_wavenumber_per_cm": 1060, "stiff_vibrations_per_cm": [1920, 3272], "bonded_neighbours_Å": {"Si74": "F101 1.57, F103 1.62, F100 1.63, O105 1.71, O78 1.90", "O78": "H106 1.19, Si71 1.63, Si74 1.90", "O105": "H107 0.99, H106 1.24, Si74 1.71", "H106": "O78 1.19, O105 1.24"}, "bader_charges_e": {"Si74": 3.38, "O78": -1.57, "O105": -1.41, "H106": 0.65}, "gap_eV": {"r²SCAN+rVV10": 6.41, "HSE06-D3(BJ)": 7.56}, "dipole_e_Å": -0.71}, {"state": "the path's end", "is": "a minimum", "energy_eV": -0.42, "lengths_Å": {"Si74–O105": 1.59, "O78–H106": 0.97, "O105–H106": 3.26, "Si74–O78": 2.87}, "stiff_vibrations_per_cm": [3585, 3629], "bonded_neighbours_Å": {"Si74": "F101 1.56, F100 1.57, F103 1.59, O105 1.59", "O78": "H106 0.97, Si71 1.62", "O105": "H107 0.97, Si74 1.59", "H106": "O78 0.97"}, "bader_charges_e": {"Si74": 3.38, "O78": -1.47, "O105": -1.48, "H106": 0.64}, "gap_eV": {"r²SCAN+rVV10": 6.46, "HSE06-D3(BJ)": 7.6}, "dipole_e_Å": -0.66}, {"state": "the surface after the step", "is": "a minimum", "lengths_Å": {"O78–H106": 0.97}, "stiff_vibrations_per_cm": [3576], "bonded_neighbours_Å": {"O78": "H106 0.97, Si71 1.61", "H106": "O78 0.97"}, "bader_charges_e": {"O78": -1.49, "H106": 0.65}, "gap_eV": {"r²SCAN+rVV10": 6.39, "HSE06-D3(BJ)": 7.5}, "band_edges_from_the_vacuum_eV": {"r²SCAN+rVV10": {"highest_filled": -8.16, "lowest_empty": -1.77}, "HSE06-D3(BJ)": {"highest_filled": -9.09, "lowest_empty": -1.59}}, "dipole_e_Å": -0.36}, {"state": "the leaving gas", "is": "a molecule of SiHOF₃", "lengths_Å": {"Si74–O105": 1.6}, "stiff_vibrations_per_cm": [3902], "bonded_neighbours_Å": {"Si74": "F101 1.56, F100 1.57, F103 1.57, O105 1.60", "O105": "H107 0.96, Si74 1.60"}, "bader_charges_e": {"Si74": 3.38, "O105": -1.43}, "homo_lumo_gap_eV": {"r²SCAN+rVV10": 8.55, "HSE06-D3(BJ)": 9.34}}]}, "structures": {"about": "Positions in Å of the reacting groups and the atoms that hold them, with the vacuum along +z. The minima and saddles are r²SCAN+rVV10's. The slab is periodic in its plane, so two bonded atoms may be printed a cell apart.", "the path's start": "Si71 10.85 0.42 14.55; Si74 9.44 1.48 16.96; O78 9.71 0.46 15.71; F100 8.37 2.67 16.89; F101 9.92 0.99 18.38; F103 10.70 2.50 16.66; O105 7.81 0.45 17.27; H106 7.98 -0.51 17.27; H107 7.23 0.61 16.48", "the saddle": "Si71 11.00 0.42 14.56; Si74 9.42 1.92 16.94; O78 10.09 0.46 15.92; F100 8.49 3.16 17.42; F101 10.21 1.56 18.24; F103 10.32 2.89 16.00; O105 8.10 0.86 16.74; H106 8.94 0.20 16.11; H107 7.30 1.07 16.19", "the path's end": "Si71 10.70 0.33 14.58; Si74 9.25 2.54 17.41; O78 9.49 0.28 15.66; F100 9.20 3.84 18.29; F101 9.83 1.39 18.29; F103 10.31 2.87 16.28; O105 7.75 2.35 16.88; H106 8.82 -0.42 15.54; H107 7.48 1.66 16.26"}, "run_times": ["r²SCAN+rVV10 relaxation, with the learned potential PET-MAD choosing the steps, 17 runs (100 to 107 atoms): 40 to 284 s each on 16 vCPUs (AMD EPYC, Intel Xeon).", "r²SCAN+rVV10 single point, with a search for lower electronic states, 20 runs (100 to 107 atoms): 43 to 87 s each on 16 vCPUs (AMD EPYC, Intel Xeon).", "search for the lowest product with the learned potential PET-MAD and D3(BJ), 3 runs (102 to 107 atoms): 463 to 750 s each on 16 vCPUs (AMD EPYC, Intel Xeon).", "r²SCAN+rVV10 relaxation of a molecule in the DFT code, with the learned potential PET-MAD choosing the steps, 4 runs (2 to 6 atoms): 11 to 38 s each on 8 vCPUs (AMD EPYC).", "r²SCAN+rVV10 single point of a molecule in the DFT code, with a search for lower electronic states, 4 runs (2 to 6 atoms): 12 to 38 s each on 8 vCPUs (AMD EPYC).", "relaxations with the learned potential PET-MAD and D3(BJ) (104 atoms): 745 s on 8 vCPUs (AMD EPYC).", "search for the step's paths with the learned potential PET-MAD and D3(BJ) (107 atoms): 4,796 s on 16 vCPUs (AMD EPYC).", "starts for a second search with the learned potential PET-MAD and D3(BJ) (107 atoms): 443 s on 8 vCPUs (AMD EPYC).", "searches for saddles and their ends with a learned potential, and not DFT (107 atoms): 78 s on one shared H100.", "single points on a second search's paths with the learned potential PET-MAD and D3(BJ) (107 atoms): 250 s on 4 vCPUs (AMD EPYC).", "r²SCAN+rVV10 search for saddles and their ends in the DFT code, with the learned potential PET-MAD choosing the steps (107 atoms): 1,070 s on 16 vCPUs (AMD EPYC).", "first guesses at the step's saddles with the learned potential PET-MAD and D3(BJ) (107 atoms): 408 s on 16 vCPUs (AMD EPYC).", "relaxations with a learned potential, and not DFT (101 atoms): 73 s on one shared H100.", "checks of the proposed structures with the learned potential PET-MAD and D3(BJ) (107 atoms): 56 s on 8 vCPUs (AMD EPYC).", "rev-vdW-DF2 single point, with a search for lower electronic states, 2 runs (101 to 104 atoms): 38 to 48 s each on 16 vCPUs (AMD EPYC).", "RPBE single point, with a search for lower electronic states, 2 runs (101 to 104 atoms): 28 to 31 s each on 16 vCPUs (AMD EPYC, Intel Xeon).", "HSE06-D3(BJ) single point, with a search for lower electronic states, 2 runs (101 to 104 atoms): 12 to 16 s each on one H200.", "ωB97M-V single point, with a search for lower electronic states, 2 runs (101 to 104 atoms): 22 to 27 s each on one H200.", "rev-vdW-DF2 single point of a molecule in the DFT code, with a search for lower electronic states, 2 runs (3 to 6 atoms): 13 to 29 s each on 8 vCPUs (AMD EPYC).", "RPBE single point of a molecule in the DFT code, with a search for lower electronic states, 2 runs (3 to 6 atoms): 6 to 17 s each on 8 vCPUs (AMD EPYC).", "HSE06-D3(BJ) single point of a molecule in the DFT code, with a search for lower electronic states, 2 runs (3 to 6 atoms): 12 to 34 s each on 8 vCPUs (AMD EPYC).", "ωB97M-V single point of a molecule in the DFT code, with a search for lower electronic states, 2 runs (3 to 6 atoms): 32 to 93 s each on 8 vCPUs (AMD EPYC).", "rev-vdW-DF2 single points on 4 structures in the DFT code, with a search for lower electronic states (107 atoms): 173 s on 16 vCPUs (AMD EPYC).", "RPBE single points on 4 structures in the DFT code, with a search for lower electronic states (107 atoms): 139 s on 16 vCPUs (AMD EPYC).", "HSE06-D3(BJ) single points on 4 structures in the DFT code, with a search for lower electronic states (107 atoms): 85 s on one H200.", "ωB97M-V single points on 4 structures in the DFT code, with a search for lower electronic states (107 atoms): 90 s on one H200.", "r²SCAN+rVV10 force constants by finite differences in the DFT code, 5 runs (101 to 107 atoms): 188 to 648 s each on 16 vCPUs (AMD EPYC, Intel Xeon).", "r²SCAN+rVV10 force constants by finite differences in the DFT code, 2 runs (3 to 6 atoms): 34 to 184 s each on 8 vCPUs (AMD EPYC).", "single points of a molecule or a capped cluster in HSE06-D3(BJ), ωB97M-V, r²SCAN+rVV10, in a triple-zeta basis, in the DFT code, 8 runs (3 to 12 atoms): 4 to 13 s each on 8 vCPUs (AMD EPYC, AMD EPYC 9755).", "CCSD(T) of a molecule or a capped cluster in a triple-zeta basis, with MP2 in a quadruple-zeta one, in the DFT code, 4 runs (9 to 12 atoms): 31 to 92 s each on 16 vCPUs (AMD EPYC, Intel Xeon).", "CCSD(T) of a molecule or a capped cluster in a triple-zeta basis, with MP2 in a quadruple-zeta one, in the DFT code, 4 runs (3 to 6 atoms): 4 to 21 s each on 8 vCPUs (AMD EPYC, AMD EPYC 9755)."]}